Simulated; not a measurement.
{"material": "amorphous Y₀.₈Si₀.₂O₁.₁₆N₀.₂₉ on 4H-SiC", "family": "amorphous insulators on GaN and silicon carbide", "design": {"channel": "4H-SiC", "host": "Y", "guest": "Si", "share": 0.2, "nitrogen": 0.2}, "what": "one cell of amorphous Y₀.₈Si₀.₂O₁.₁₆N₀.₂₉", "formula": "Y34N12O49Si8", "method": "Quenched from the melt with the learned potential PET-MAD, which also gave the vibrations, and relaxed with its cell in r²SCAN (our DFT code). The gap with vibrations is from one snapshot, so its difference from the gap at rest is noisy. A gap is at Γ. It passes over one filled level for every 20 anions, and up to as many empty ones that are spread over fewer than ten atoms. The optical permittivity is from r²SCAN in VASP.", "check_against_measurements": {"summary": "Barriers for holes were compared with 18 photoemission values from three groups, mostly of simple oxides on GaN. A change of insulator within one group's values was 0.63 eV off, against 1.03 eV for predicting no change, but among the metal oxides alone it was hardly better than predicting no change. Barriers for electrons failed the same check (1.6 eV off, no better than no change), and oxynitrides, the interface's own dipole and the other properties are unchecked.", "properties": {"barrier for holes": {"bar": "missed, with an error in a change of 0.63 eV, where 0.5 was allowed and predicting no change gives 1.03", "least_change_taken_as_resolved": "0.65 eV"}}, "failed": {"barrier for electrons": "an error in a change of 1.63 eV, against a bar of 0.50 and 1.60 for predicting no change"}}, "known_limit": "Against 12 measured cases on GaN and SiC, ten of this method's conduction edges were within about 0.8 eV, as often high as low. MgO's was about 3 eV too low, and that of an oxide of Al and Ti 1.5 eV too high. So a change in the barrier for electrons between insulators was no better than predicting none.", "caveats": ["By our own rule, a cell is partly crystallised if its cations' strongest Bragg peak is over half a perfect crystal's. Glassy ones have 0.15 to 0.4 of it, and some lie between.", "The hybrid's gaps of these glasses can miss those of real films by about 2 eV either way. Silica's is 9.9 eV against a measured 8.9 (Afanas'ev and Stesmans, 2000), and MgO's barriers on GaN are 2.3 eV for holes and 0.1 for electrons, against a measured 1.2 and 2.8 (Supardan and colleagues, 2019)."], "quench_ps": 13.8, "partly_crystallised": false, "density_g_cm3": 4.661, "optical_permittivity_zz": 4.0, "gap_ev": {"r2scan": 3.331, "hse06": 4.113, "dielectric_dependent_pbe0": 4.836, "dielectric_dependent_pbe0_with_vibrations": 4.571}, "cations": {"Si": {"anions_around": 4.0, "median_bond_angstrom": 1.67}, "Y": {"anions_around": 6.235, "median_bond_angstrom": 2.316}}, "largest_force_left_ev_angstrom": 0.037, "structure_from_learned_potential": {"lattice_angstrom": [[11.459, 0.0, 0.0], [0.0, 11.459, 0.0], [0.0, 0.0, 11.459]], "sites_fractional": [["O", 0.6929, 0.7136, 0.648], ["Y", 0.0743, 0.9668, 0.1048], ["Y", 0.2115, 0.0521, 0.5816], ["O", 0.6247, 0.0785, 0.6658], ["Si", 0.0805, 0.6287, 0.6245], ["O", 0.9781, 0.8807, 0.2368], ["O", 0.2732, 0.5859, 0.0122], ["Si", 0.1901, 0.2033, 0.0866], ["O", 0.0679, 0.4952, 0.5712], ["O", 0.51, 0.7683, 0.3365], ["Y", 0.7375, 0.0988, 0.0129], ["O", 0.8759, 0.242, 0.0263], ["O", 0.0988, 0.7997, 0.0106], ["O", 0.3539, 0.9351, 0.9476], ["Y", 0.4807, 0.3143, 0.123], ["Y", 0.1338, 0.5131, 0.9137], ["O", 0.4583, 0.8695, 0.7667], ["N", 0.0457, 0.6433, 0.7702], ["Y", 0.6402, 0.8956, 0.7038], ["N", 0.6398, 0.4168, 0.0248], ["O", 0.6977, 0.9399, 0.9027], ["Y", 0.5372, 0.2303, 0.7602], ["O", 0.5125, 0.5961, 0.2039], ["Y", 0.9296, 0.8854, 0.5593], ["N", 0.8856, 0.0757, 0.5167], ["O", 0.5561, 0.6812, 0.9494], ["O", 0.2241, 0.9275, 0.215], ["O", 0.2153, 0.6655, 0.5901], ["O", 0.7179, 0.5053, 0.7877], ["O", 0.0937, 0.1643, 0.1826], ["Y", 0.0633, 0.3207, 0.6432], ["Y", 0.3877, 0.7575, 0.6166], ["Y", 0.6688, 0.7914, 0.0602], ["N", 0.7063, 0.9684, 0.1687], ["O", 0.909, 0.1907, 0.3154], ["O", 0.3291, 0.8618, 0.4498], ["O", 0.1345, 0.1612, 0.7341], ["Y", 0.9485, 0.7032, 0.1232], ["O", 0.309, 0.6728, 0.2742], ["Y", 0.0725, 0.83, 0.834], ["Y", 0.2714, 0.2477, 0.8564], ["O", 0.0961, 0.4011, 0.3059], ["O", 0.3824, 0.0975, 0.7727], ["O", 0.4448, 0.8054, 0.1214], ["O", 0.0581, 0.6478, 0.288], ["Y", 0.5317, 0.5032, 0.8876], ["Si", 0.9559, 0.1855, 0.4503], ["O", 0.3321, 0.4052, 0.2316], ["Y", 0.6379, 0.485, 0.6105], ["Y", 0.009, 0.17, 0.896], ["Si", 0.8392, 0.8965, 0.8899], ["O", 0.1036, 0.9223, 0.4994], ["Y", 0.1602, 0.8106, 0.3515], ["Y", 0.4447, 0.487, 0.3627], ["N", 0.5795, 0.3737, 0.2892], ["Y", 0.7328, 0.3106, 0.3851], ["O", 0.3165, 0.1886, 0.1515], ["O", 0.3168, 0.3983, 0.4778], ["Y", 0.7894, 0.1879, 0.6534], ["Y", 0.1925, 0.5328, 0.1911], ["O", 0.8005, 0.8474, 0.4296], ["N", 0.5429, 0.8908, 0.5278], ["O", 0.2402, 0.9129, 0.7422], ["N", 0.1491, 0.3197, 0.0055], ["Y", 0.2444, 0.2753, 0.3584], ["Y", 0.7864, 0.3712, 0.9111], ["O", 0.4832, 0.5955, 0.5339], ["O", 0.1851, 0.0976, 0.9853], ["Si", 0.6038, 0.0509, 0.2369], ["O", 0.3784, 0.632, 0.7746], ["Y", 0.9552, 0.5259, 0.4059], ["Si", 0.4624, 0.889, 0.4049], ["Y", 0.8392, 0.9896, 0.3151], ["Si", 0.3586, 0.9625, 0.8099], ["Y", 0.6874, 0.5081, 0.1872], ["Y", 0.835, 0.6675, 0.7721], ["O", 0.6706, 0.1234, 0.3429], ["O", 0.9801, 0.6928, 0.544], ["N", 0.8416, 0.7592, 0.9509], ["Y", 0.9773, 0.3283, 0.172], ["Y", 0.5368, 0.1127, 0.4927], ["O", 0.4374, 0.3082, 0.9218], ["N", 0.4818, 0.9994, 0.3069], ["Y", 0.329, 0.4917, 0.6416], ["N", 0.6476, 0.2898, 0.5671], ["N", 0.9246, 0.0033, 0.951], ["O", 0.75, 0.541, 0.4582], ["O", 0.5559, 0.1313, 0.1248], ["Si", 0.4369, 0.7112, 0.2258], ["O", 0.3478, 0.1452, 0.4916], ["O", 0.487, 0.4119, 0.7171], ["O", 0.7012, 0.2128, 0.8496], ["O", 0.9086, 0.3103, 0.512], ["Y", 0.372, 0.9967, 0.1339], ["O", 0.7667, 0.6845, 0.181], ["O", 0.2044, 0.4004, 0.7617], ["Y", 0.3775, 0.7331, 0.9395], ["Y", 0.6699, 0.7231, 0.4575], ["O", 0.0988, 0.1951, 0.479], ["O", 0.9234, 0.2913, 0.7711], ["O", 0.8469, 0.428, 0.2674], ["O", 0.0159, 0.5244, 0.0677], ["N", 0.8744, 0.8748, 0.7458]]}, "structure_after_r2scan": {"lattice_angstrom": [[11.475, -0.109, 0.162], [-0.109, 11.509, -0.038], [0.162, -0.038, 11.333]], "sites_fractional": [["O", 0.6953, 0.7154, 0.6471], ["Y", 0.0803, 0.9622, 0.0993], ["Y", 0.2082, 0.0522, 0.5765], ["O", 0.6271, 0.0779, 0.6705], ["Si", 0.077, 0.6278, 0.6189], ["O", 0.9784, 0.8779, 0.233], ["O", 0.2745, 0.5861, 0.0141], ["Si", 0.1922, 0.2029, 0.0857], ["O", 0.0645, 0.4945, 0.5672], ["O", 0.5086, 0.7687, 0.3373], ["Y", 0.7411, 0.097, 0.0106], ["O", 0.8778, 0.2406, 0.0248], ["O", 0.0992, 0.7943, 0.0034], ["O", 0.3399, 0.9336, 0.9509], ["Y", 0.4847, 0.311, 0.1276], ["Y", 0.1348, 0.5193, 0.9106], ["O", 0.4576, 0.8727, 0.7736], ["N", 0.0437, 0.6414, 0.767], ["Y", 0.6379, 0.8951, 0.7048], ["N", 0.6464, 0.4173, 0.0299], ["O", 0.7029, 0.9378, 0.9013], ["Y", 0.5419, 0.2337, 0.7648], ["O", 0.5165, 0.5985, 0.2002], ["Y", 0.925, 0.8832, 0.5552], ["N", 0.8844, 0.074, 0.5179], ["O", 0.5549, 0.6827, 0.9431], ["O", 0.2248, 0.9228, 0.213], ["O", 0.2096, 0.6697, 0.5775], ["O", 0.7199, 0.5018, 0.7883], ["O", 0.092, 0.1585, 0.1793], ["Y", 0.0682, 0.3213, 0.6391], ["Y", 0.3763, 0.768, 0.6192], ["Y", 0.669, 0.7873, 0.0635], ["N", 0.7064, 0.9668, 0.1686], ["O", 0.908, 0.1894, 0.3141], ["O", 0.3258, 0.8642, 0.4487], ["O", 0.1403, 0.1653, 0.7306], ["Y", 0.9486, 0.7016, 0.1214], ["O", 0.3105, 0.6682, 0.2754], ["Y", 0.0768, 0.827, 0.8245], ["Y", 0.2751, 0.256, 0.8548], ["O", 0.0957, 0.3986, 0.3055], ["O", 0.3872, 0.101, 0.7806], ["O", 0.446, 0.806, 0.1221], ["O", 0.0585, 0.6444, 0.2836], ["Y", 0.5389, 0.5006, 0.8992], ["Si", 0.9545, 0.1843, 0.4489], ["O", 0.3345, 0.4052, 0.231], ["Y", 0.6351, 0.4865, 0.6127], ["Y", 0.0131, 0.1687, 0.8948], ["Si", 0.8438, 0.8942, 0.8908], ["O", 0.1005, 0.9196, 0.4976], ["Y", 0.1603, 0.8056, 0.352], ["Y", 0.4411, 0.4898, 0.364], ["N", 0.5772, 0.3747, 0.2958], ["Y", 0.7307, 0.3103, 0.3877], ["O", 0.3153, 0.1862, 0.1545], ["O", 0.3098, 0.4004, 0.4806], ["Y", 0.791, 0.1892, 0.6557], ["Y", 0.1946, 0.5285, 0.1891], ["O", 0.7935, 0.8499, 0.4277], ["N", 0.5375, 0.8909, 0.5309], ["O", 0.2454, 0.9175, 0.7343], ["N", 0.1544, 0.3231, 0.0112], ["Y", 0.2448, 0.2753, 0.3568], ["Y", 0.7953, 0.3734, 0.9138], ["O", 0.4822, 0.5969, 0.5363], ["O", 0.1877, 0.103, 0.9782], ["Si", 0.6051, 0.0498, 0.2377], ["O", 0.3502, 0.6468, 0.7723], ["Y", 0.9549, 0.5228, 0.4038], ["Si", 0.4614, 0.8891, 0.4061], ["Y", 0.8398, 0.9889, 0.3114], ["Si", 0.3571, 0.9663, 0.813], ["Y", 0.6913, 0.5075, 0.1951], ["Y", 0.8351, 0.6678, 0.7702], ["O", 0.6699, 0.1245, 0.3438], ["O", 0.9754, 0.6896, 0.5418], ["N", 0.8398, 0.758, 0.9522], ["Y", 0.9794, 0.3238, 0.1709], ["Y", 0.5357, 0.1113, 0.4978], ["O", 0.4412, 0.3099, 0.9292], ["N", 0.4817, 0.9993, 0.3091], ["Y", 0.3301, 0.4992, 0.6437], ["N", 0.6455, 0.2893, 0.5745], ["N", 0.9278, 0.002, 0.9531], ["O", 0.7463, 0.5401, 0.4554], ["O", 0.5587, 0.1297, 0.1257], ["Si", 0.4383, 0.7103, 0.2257], ["O", 0.3479, 0.1469, 0.4898], ["O", 0.4822, 0.4184, 0.7245], ["O", 0.7042, 0.2162, 0.8522], ["O", 0.9081, 0.3078, 0.5125], ["Y", 0.3753, 0.9967, 0.137], ["O", 0.766, 0.685, 0.1868], ["O", 0.2028, 0.4033, 0.7611], ["Y", 0.3766, 0.7357, 0.9407], ["Y", 0.6664, 0.7206, 0.4557], ["O", 0.0974, 0.1934, 0.4743], ["O", 0.9286, 0.2903, 0.7716], ["O", 0.8478, 0.4246, 0.2673], ["O", 0.0089, 0.5212, 0.0612], ["N", 0.8853, 0.8713, 0.7466]]}, "run_times": ["r²SCAN and HSE06 on the channel's crystal in our DFT code (8 atoms): 8 s on 16 vCPUs (Intel Xeon).", "melt, quench and vibrations of the glass with PET-MAD, 6 runs (103 atoms): 1,807 to 1,967 s each on 4 vCPUs (AMD EPYC).", "r²SCAN relaxation of the glass in our DFT code, 6 runs (103 atoms): 127 to 944 s each on 16 vCPUs (AMD EPYC).", "levels of the glass in our DFT code, once with HSE06 and twice with dielectric-dependent PBE0, 6 runs (103 atoms): 191 to 535 s each on 16 vCPUs (AMD EPYC, Intel Xeon).", "melt and quench of the insulator on the channel with PET-MAD, 10 runs (277 atoms): 583 to 3,719 s each on 16 vCPUs (AMD EPYC, Intel Xeon).", "r²SCAN relaxation of the stack in our DFT code, 10 runs (373 atoms): 190 to 739 s each on 16 vCPUs (AMD EPYC, Intel Xeon)."]}